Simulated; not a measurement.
{"formula": "CeRhAs", "space_group": "Pnma", "property": "the elastic constants, and the bulk, shear and Young's moduli", "method": {"name": "small strains, starting from the crystal as relaxed in revPBE", "program": "our DFT code", "run_in": "revPBE", "as_run": ["Our DFT code strained the relaxed crystal, in revPBE."], "by_quantity": ["bulk modulus: revPBE, Hill's mean"], "in_general": "The cell is strained slightly along each independent direction, its atoms are relaxed, and the elastic constants are read from the stresses, in the ground state's own method and magnetic order. The moduli are Hill's means for a dense polycrystal at 0 K. They say how a perfect crystal gives at first, and nothing of when it yields or breaks. Our DFT code, VASP or ABINIT gives the forces and stresses, and our own scripts fit the constants to them. Outside our DFT code they also relax the atoms, and they correct VASP's stress for its cutoff."}, "notes": ["Our DFT code strained the relaxed crystal, in revPBE."], "caution": "Some of these results are doubtful; see the notes after them.", "values": {"bulk_modulus_in_GPa": 98, "shear_modulus_in_GPa": 29, "Young's_modulus_in_GPa": 79}, "structure": {"cell": {"a": 7.669, "b": 4.425, "c": 7.302}, "sites": [["Ce", "4c", -0.0088, 0.25, 0.2304], ["Rh", "4c", 0.252, 0.25, 0.5655], ["As", "4c", 0.28, 0.25, 0.9087]], "relaxed_in": "revPBE", "starting_structure": "a measured one from the Crystallography Open Database"}, "notes_on_the_results": {"notes": ["Elastic constants in GPa (atoms relaxed under strains of about 2%, x along a and y in the plane of a and b): C₁₁ = 103, C₁₂ = 53.5, C₁₃ = 72.3, C₂₂ = 161, C₂₃ = 139, C₃₃ = 189, C₄₄ = 26.6, C₅₅ = 31.8, C₆₆ = 33.8.", "A polycrystal, by Hill's mean: bulk modulus 98.0 GPa, shear modulus 29.0 GPa, Young's modulus 79.2 GPa, Poisson's ratio 0.37.", "A strain moves atoms by up to 0.07 Å, so a constant may depend on the strain's size."]}, "run_times": {"this_calculation": ["Our DFT code, revPBE relaxation in a fixed cell for the elastic constants, 7 runs (12 atoms, 1,350 k-points): from 1.9 min (5 steps) to 8.7 min (6 steps) on 16 vCPUs, summing to 28 min.", "Our DFT code, revPBE single point for the elastic constants (12 atoms, 1,350 k-points): 40 s on 16 vCPUs (AMD EPYC).", "Together these used 7.8 vCPU-hours."]}}